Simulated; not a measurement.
{"formula": "BaCaNi4Ge2", "space_group": "P-6m2", "property": "relaxed structure and formation energy", "method": {"name": "r²SCAN", "program": "dft", "known_error": "On alloys and other crystals with few anions or none in our tests, it missed measured formation enthalpies by 0.05 eV per atom and volumes by 1.5% on average. Its competing phases and elements may have used any of our builds. Put on one zero, their energies agreed within 0.13 meV per atom in nine of ten, but about one magnetic run in fifty ended in another state."}, "notes": ["A learned potential took the relaxation's first steps, and DFT finished it. No distortion of lower symmetry was looked for, except any that an order of spins or orbitals brings, so the crystal may be unstable against one.", "The hull is built from a list of measured and predicted phases of these elements, in the same method. Most of those were relaxed by a learned potential and then loosely by DFT, which in a few left the potential's cell as it was.", "In our tests the cohesive energies of 22 transition metals missed by 0.4 eV per atom on average, and a compound carries its elements' errors in proportion.", "The states at the Fermi level are averaged over about 0.1 eV.", "A label such as Ni1 counts that element's sites, in the structure's order.", "Our list of phases has no other structure of this formula, so none was compared."], "values": {"formation_energy_eV_per_atom": -0.404, "energy_above_hull_meV_per_atom": 28, "cohesive_energy_eV_per_atom": 4.22, "band_gap_eV": 0.0, "states_at_fermi_level_per_eV_per_atom": 0.6, "unenhanced_sommerfeld_coefficient_mJ_per_K2_per_mol_of_atoms": 1.42, "density_g_per_cm3": 6.1, "volume_Å3_per_atom": 18.96, "magnetic_order": "none", "dimensions_of_bonding": 3, "is_polar": false, "nearest_neighbours_Å": {"Ni–Ge": 2.38, "Ca–Ni": 2.79, "Ba–Ni": 3.14}, "neighbours": {"Ba": "8 Ni (2 at 3.14 and 6 at 3.40 Å) and 6 Ge at 3.66 Å", "Ca": "8 Ni (2 at 2.79 and 6 at 3.16 Å, the nearest two 180° apart) and 6 Ge at 3.39 Å", "Ni1": "3 Ge at 2.38 Å, 3 Ni at 2.46 Å, 1 Ba at 3.14 Å and 3 Ca at 3.16 Å", "Ni2": "3 Ge at 2.39 Å, 3 Ni at 2.46 Å, 1 Ca at 2.79 Å and 3 Ba at 3.40 Å", "Ge": "6 Ni (3 at 2.38 and 3 at 2.39 Å), 3 Ca at 3.39 Å and 3 Ba at 3.66 Å"}, "lowest_mixture_of_other_formulas": [{"formula": "CaNi4Ge", "space_group": "Cmmm", "share_of_atoms": 0.45, "formation_energy_eV_per_atom": -0.305, "structure_is_by_analogy": true}, {"formula": "BaNiGe", "space_group": "Pnma", "share_of_atoms": 0.375, "formation_energy_eV_per_atom": -0.548}, {"formula": "Ca2Ni3Ge2", "space_group": "Pmma", "share_of_atoms": 0.175, "formation_energy_eV_per_atom": -0.512, "structure_is_from": "the Materials Project"}], "energy_above_that_mixture_meV_per_atom": 28}, "structure": {"cell": {"a": 4.089, "c": 10.474}, "sites": [["Ba", "1a", 0, 0, 0], ["Ca", "1d", "1/3", "2/3", 0.5], ["Ni", "2g", 0, 0, 0.2996], ["Ni", "2h", "1/3", "2/3", 0.2333], ["Ge", "2i", "2/3", "1/3", 0.2676]], "relaxed_in": "r²SCAN", "before_relaxation": {"source": "a calculated one from the Open Quantum Materials Database", "space_group": "P-6m2", "cell": {"a": 4.133, "c": 10.466}, "sites": [["Ba", "1a", 0, 0, 0], ["Ca", "1d", "1/3", "2/3", 0.5], ["Ni", "2g", 0, 0, 0.3007], ["Ni", "2h", "1/3", "2/3", 0.2319], ["Ge", "2i", "2/3", "1/3", 0.2662]]}}, "notes_on_the_results": {"notes": ["The formation energy is relative to bcc Ba, fcc Ca, ferromagnetic fcc Ni and diamond Ge.", "No lower state came from starting with parallel or opposed spins. The first, coarse run had moments, which died in the relaxation."]}, "run_times": {"relaxation_and_ground_state": ["The learned potential PET-OMat, first guess at the structure, which DFT may not use (8 atoms): 10 s on 4 vCPUs (AMD EPYC).", "r²SCAN single point, 11 runs: from 9 s (8 atoms, 108 k-points, spin-polarised) to 39 s (8 atoms, 324 k-points, spin-polarised, light settings) on 4 vCPUs, summing to 4.7 min.", "r²SCAN single point (16 atoms, 200 k-points, spin-polarised, light settings): 25 s on 16 vCPUs (Intel Xeon).", "r²SCAN relaxation, 2 runs (8 atoms, 324 k-points, spin-polarised, 5 steps): 9 s each on 16 vCPUs (AMD EPYC).", "r²SCAN single point with band energies (8 atoms, 400 k-points, bands at 138 k-points): 43 s on 4 vCPUs (Intel Xeon).", "Together these used 34 vCPU-minutes."]}}